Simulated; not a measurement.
{"formula": "Y2MgRu", "space_group": "P4/mmm", "property": "optical response and colour of a metal", "method": {"name": "r²SCAN", "program": "dft", "known_error": "In our tests on 21 metals, its reflectance near 633 nm missed the measured one by 4 percentage points in the median, but by 19 to 28 in copper, TiN and AuAl₂, and in an earlier test by 38 in VN."}, "notes": ["The spectrum is that of independent particles, without local fields or spin–orbit coupling. The free electrons' damping isn't calculated, but taken as 0.1 eV. The transitions between bands are smeared by 0.1 eV, and their lifetimes, which would smooth peaks and dips, are left out.", "A reflectance is a flat surface's at normal incidence, and the colour is that of its mirror reflection in daylight. They and ε are means over polarisations. The film is free-standing and has that mean ε, and the sunlight is AM1.5G. The sphere is far smaller than the wavelength, and a value for a range is a mean over photon energy. The dip is the lowest clear local minimum from 390 to 750 nm, and its place is only rough.", "The lowest plasmon is taken as the first energy at which ε₁ rises through zero with an ε₂ under 2, or under 5 if that zero is sharp. The strongest peak of energy loss can lie far higher. Over 8 eV ε₁ often grazes zero, so the plasmon can be many eV wide, and another zero could have counted. Its energy hasn't been tested against measurement."], "values": {"unscreened_plasma_energy_of_free_electrons_eV": 3.71, "least_unscreened_plasma_energy_over_polarisations_eV": 3.32, "polarisation_of_plasmon_and_onset": "along c", "lowest_plasmon_eV": 11.15, "interband_onset_eV": null, "reflectance_percent": {"450 nm": 52, "550 nm": 57, "633 nm": 53, "650 nm": 52}, "permittivity_at_633_nm": {"ε1": 1.2, "ε2": 20}, "dip_in_reflectance": {"wavelength_nm": 700, "reflectance_percent": 51}, "interband_ε2": {"0.5 eV": 65, "0.75 eV": 24, "1 eV": 32, "1.25 eV": 23, "1.5 eV": 19, "2 eV": 21, "3 eV": 9.4, "5 eV": 7.0}, "colour_CIELAB": {"L*": 79, "a*": -3, "b*": 4, "C*": 5}, "sunlight_absorbed_by_an_opaque_piece_percent": 43, "daylight_through_a_10_nm_film_percent": 24, "width_of_hyperbolic_range_eV": 0.0, "absorption_of_a_small_sphere_in_water_um2_per_um3": {"400 to 700 nm": 19, "700 to 1350 nm": 6.6}, "mean_interband_ε2_from_800_to_2500_nm": 28}, "structure": {"cell": {"a": 3.44, "c": 8.188}, "sites": [["Y", "2g", 0, 0, 0.3], ["Mg", "1c", 0.5, 0.5, 0], ["Ru", "1d", 0.5, 0.5, 0.5]], "relaxed_in": "r²SCAN", "starting_structure": "a calculated one from the Open Quantum Materials Database"}, "ground_state": {"method": "r²SCAN", "program": "dft", "energy_above_hull_meV_per_atom": 0, "magnetic_order": "none"}, "notes_on_the_results": {"notes": ["The free electrons' plasma energy is 3.71 eV (3.3 across c and 4.4 along c). The plasmon is given for light polarised along c, where the crystal conducts best. That polarisation's ε₁ first rises through zero at 1.62 eV, but with an ε₂ of 15 that is too damped to count as a plasmon. The lowest zero that is sharp, or has little loss, is the plasmon at 11.15 eV.", "Up to 8 eV, the mean ε₂ of the transitions between bands has a local peak of 11 at 4.1 eV. For light polarised along c, the ε₂ of the transitions between bands is already over 1 at 0.3 eV, the lowest energy that is looked at, so no onset is given. A clear window, in which it stays under 1 just above the plasmon, is looked for only where the plasmon lies under 5 eV.", "At 633 nm, depending on the polarisation, it reflects 54% across c and 51% along c, a contrast of 3 points.", "Between 0.5 and 5 eV, a small sphere of it in water absorbs with its most prominent peak at 3.36 eV, where its cross-section for each volume is 40 μm² per μm³ and ε is −1.1 + 8.3i for the polarisation that absorbs most. By 5 eV that cross-section has risen further, to 79. The sphere's plasmon needs ε₁ near −3.5 and a small ε₂.", "From 0.77 eV to 0.97 eV, ε₁ is negative for one polarisation and positive for another, and that is the widest of several such stretches. But to count as hyperbolic it has to be larger in size than ε₂ in both, and no such range is 0.05 eV wide. Within that stretch it comes nearest at 0.84 eV, where ε is 7.6 + 33i across c and −24 + 24i along c."]}, "run_times": {"this_property": ["r²SCAN single point with independent-particle optics (4 atoms, 600 k-points, 43 empty bands): 4.2 min on 4 vCPUs (AMD EPYC)."]}}